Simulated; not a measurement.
{"formula": "BaSi6N8", "space_group": "Imm2", "property": "Seebeck coefficient against doping and temperature", "of": {"carriers": "electrons"}, "method": {"name": "Boltzmann equation at a constant relaxation time, on r²SCAN's bands with spin–orbit coupling", "program": "The DFT code and BoltzTraP2 26.3.1"}, "notes": ["BoltzTraP2 interpolated the bands from 181 k-points that symmetry leaves distinct, and misses further points near the edges by about 1 meV.", "Each mass is that of one parabolic band with as many electrons and the same conductivity or Seebeck coefficient.", "The values without an axis are for grains of all orientations side by side.", "While one sign of carrier conducts, the coefficient depends on how the relaxation time changes with energy, and not on its length. The second set of values has scattering in proportion to the density of states, which in doped crystals missed measurements by more, nearly always falling short, and sometimes had the wrong sign.", "The highest power factor is sought among the dopings of 10¹⁷ to 10²¹ per cm³ that give the coefficient the carriers' own sign, and leave the Fermi level within 0.5 eV of the gap.", "Doping only moves the Fermi level in the static crystal's bands, which is crude at 10²¹ per cm³. Phonon drag and polarons are left out, and whether the crystal can be so doped or so heated isn't calculated.", "The remaining notes are on the crystal's structure and ground state.", "The gap in r²SCAN is typically 20 to 30% too narrow, by our tests."], "caution": "Some of these results are doubtful; see the notes after them.", "structure": {"cell": {"a": 7.938, "b": 9.356, "c": 4.841}, "sites": [["Ba", "2a", 0, 0, 0], ["Si", "4d", 0, 0.3715, 0.4835], ["Si", "8e", 0.2011, 0.3392, 0.9884], ["N", "4c", 0.2154, 0, 0.5445], ["N", "4d", 0, 0.3176, 0.1386], ["N", "8e", 0.1794, 0.2982, 0.6371]], "relaxed_in": "r²SCAN", "starting_structure": "a calculated one from the Materials Project"}, "values": {"net_doping_per_cm3": [1e+18, 1e+19, 1e+20, 1e+21], "seebeck_coefficient_microvolt_per_K": {"300 K": [-578, -380, -191, -49], "600 K": [-660, -462, -266, -92], "900 K": [-704, -506, -309, -122]}, "seebeck_coefficient_with_scattering_by_density_of_states_microvolt_per_K": {"300 K": [-525, -329, -152, -27], "600 K": [-617, -419, -226, -54], "900 K": [-660, -462, -266, -78]}, "seebeck_coefficient_by_axis_microvolt_per_K": {"a": {"300 K": [-579, -382, -193, -50], "600 K": [-661, -463, -267, -91], "900 K": [-703, -505, -308, -119]}, "b": {"300 K": [-582, -385, -194, -43], "600 K": [-657, -458, -262, -84], "900 K": [-698, -500, -302, -116]}, "c": {"300 K": [-566, -368, -183, -59], "600 K": [-664, -466, -272, -107], "900 K": [-716, -518, -322, -139]}}, "conductivity_over_relaxation_time_1e18_per_ohm_m_s": {"300 K": [0.021, 0.21, 2.0, 17], "600 K": [0.019, 0.19, 1.8, 16], "900 K": [0.017, 0.17, 1.6, 14]}, "conductivity_over_relaxation_time_by_axis_1e18_per_ohm_m_s": {"a": {"300 K": [0.026, 0.26, 2.5, 21], "600 K": [0.023, 0.23, 2.3, 20], "900 K": [0.021, 0.21, 2.0, 17]}, "b": {"300 K": [0.024, 0.24, 2.4, 19], "600 K": [0.021, 0.21, 2.1, 17], "900 K": [0.018, 0.18, 1.8, 15]}, "c": {"300 K": [0.014, 0.14, 1.3, 11], "600 K": [0.012, 0.12, 1.1, 10], "900 K": [0.011, 0.11, 1.1, 9.6]}}, "fermi_level_above_the_conduction_band_bottom_eV": {"300 K": [-0.11, -0.05, 0.02, 0.17], "600 K": [-0.28, -0.16, -0.03, 0.16], "900 K": [-0.46, -0.29, -0.1, 0.13]}, "conductivity_mass_in_electron_masses": {"300 K": [1.3, 1.3, 1.4, 1.7], "600 K": [1.5, 1.5, 1.5, 1.8], "900 K": [1.7, 1.7, 1.7, 2.0]}, "seebeck_mass_in_electron_masses": {"300 K": [1.9, 1.9, 1.9, 1.7], "600 K": [1.8, 1.8, 1.8, 1.6], "900 K": [1.7, 1.7, 1.7, 1.5]}, "highest_power_factor_over_relaxation_time_1e10_W_per_m_K2_s": {"300 K": 7.8, "600 K": 17, "900 K": 23}, "doping_at_that_power_factor_per_cm3": {"300 K": 2e+20, "600 K": 4e+20, "900 K": 5e+20}, "seebeck_coefficient_at_that_power_factor_microvolt_per_K": {"300 K": -152, "600 K": -162, "900 K": -172}, "gap_of_these_bands_eV": 3.78}, "ground_state": {"method": "r²SCAN", "program": "dft", "energy_above_hull_meV_per_atom": 0, "magnetic_order": "none"}, "notes_on_the_results": {"notes": ["The bands have a gap of 3.78 eV, against a gap of 3.78 eV without spin–orbit coupling.", "Within 0.3 eV of their bottom, the conduction bands have minima at a point near k = (0, 0.99, 0.18) (2 valleys). Here k is in the reciprocal axes of the conventional cell. Valleys with a barrier of under 15 meV between them count as one."], "on_the_method": {"known_error": "In our only tests with gaps over 1 eV in r²SCAN, on three oxides and TiCoSb, whose gaps reach 2.2 eV, it fell short of all 14 measured coefficients, typically by a third."}}, "run_times": {"this_property": ["r²SCAN+SOC single point with band energies, 2 runs (15 atoms, 45 k-points): 21 s (bands at 51 k-points) and 43 s (bands at 170 k-points) on 16 vCPUs (AMD EPYC).", "BoltzTraP2, band interpolation and Boltzmann transport (15 atoms, 14 bands, 181 irreducible k-points): 5 s on 4 vCPUs (AMD EPYC).", "BoltzTraP2, band interpolation and search for valleys (15 atoms, 14 bands, 181 irreducible k-points): 4 s on 4 vCPUs (AMD EPYC).", "Together these used 18 vCPU-minutes."]}}